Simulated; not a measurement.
{"formula": "CsFeAsF6", "space_group": "C2", "property": "effective masses", "method": {"name": "r²SCAN+U without spin–orbit coupling or phonons, as the bare bands' conductivity masses, averaged over each edge's carriers at 300 K", "program": "The DFT code and BoltzTraP2 26.3.1"}, "notes": ["A carrier's mass is the harmonic mean over directions.", "The distance to the next band is the least at one k-point, among the states within 0.1 eV of the edge.", "A density-of-states mass is that of one band with both spins which would hold as many carriers.", "The moments are held in their order, which a real crystal may have lost at 300 K. Another order, even of nearly the same energy, can halve or double a heavy mass.", "Values are capped at 50 mₑ. A heavier mass is only rough, and the interpolation's noise can make it far too light.", "These masses can depend strongly on the U, and with the same U two codes differed by a quarter in one of our tests. Real carriers in such a crystal may hop as small polarons, which are left out.", "Coordinates of k are in the reciprocal axes of the conventional cell.", "The remaining notes are on the crystal's structure and ground state.", "In our tests on five chlorides and bromides, the gap in r²SCAN with a U was up to 1.5 eV too narrow. We have tested no fluoride, whose gap may be several eV too narrow.", "r²SCAN+U can choose the wrong magnetic order, or give one to a crystal that really has none."], "caution": "Some of these results are doubtful; see the notes after them.", "values": {"electron_mass_mₑ": 1.7, "electron_masses_by_direction_mₑ": {"along b": 1.4, "normal to the ab plane": 1.9, "along a": 2.1}, "electron_density_of_states_mass_mₑ": 1.3, "effective_density_of_conduction_states_at_300_K_per_cm3": 3.5e+19, "conduction_bottom_at": "zone-boundary point k = (0, 0, 0.5)", "distance_to_the_next_conduction_band_of_its_spin_eV": 0.38, "distance_to_the_conduction_bottom_of_the_other_spin_eV": 0.04, "hole_mass_mₑ": "over 50", "hole_masses_by_direction_mₑ": {"along a": "over 50", "along b": "over 50", "normal to the ab plane": "over 50"}, "hole_density_of_states_mass_mₑ": 31, "effective_density_of_valence_states_at_300_K_per_cm3": 4.3e+21, "valence_top_at": "zone-boundary point k = (0, 0, 0.5)", "distance_to_the_next_valence_band_of_its_spin_eV": 1.81, "distance_to_the_valence_top_of_the_other_spin_eV": 1.36}, "structure": {"cell": {"a": 6.129, "b": 8.924, "c": 6.25, "beta": 91.88}, "sites": [["Cs", "2a", 0, 0, 0], ["Fe", "2b", 0, 0.686, 0.5], ["As", "2b", 0, 0.3209, 0.5], ["F", "4c", 0.1101, 0.4714, 0.6657], ["F", "4c", 0.2305, 0.8376, 0.6632], ["F", "4c", 0.2074, 0.6978, 0.2777]], "relaxed_in": "r²SCAN+U (U = 2.5 eV on Fe)", "starting_structure": "a calculated one from the Alexandria database"}, "ground_state": {"method": "r²SCAN+U", "program": "dft", "energy_above_hull_meV_per_atom": 118, "magnetic_order": "ferromagnetic", "kind_of_order_is_decided_in_this_method": false}, "notes_on_the_results": {"notes": ["Holes, whose edge lies at the zone-boundary point k = (0, 0, 0.5): 1200 mₑ along a, 1400 along b and 16000 normal to the ab plane, with a harmonic mean of 1900. Their density-of-states mass, that of one band with both spins which would hold as many carriers as all their valleys do, is 30.9 mₑ. At the edge's own wavevector, the next band of its spin lies 2.11 eV lower. Among the states within 0.1 eV of the edge, that vertical distance falls to about 1.81 eV. The other spin's edge lies about 1.36 eV lower.", "The remaining notes are on the crystal's structure and ground state.", "The magnetic order is undecided, since the lowest states are too close to rank with confidence."], "on_the_method": {"known_error": "We have no test on magnets or on bands as narrow as its holes', whose masses depend strongly on the functional and the U, and whose real carriers often hop as small polarons."}}, "run_times": {"this_property": ["r²SCAN+U single point with band energies, 6 runs (9 atoms, 216 k-points, spin-polarised): from 7 s (bands at 1 k-point) to 51 s (bands at 320 k-points) on 16 vCPUs, summing to 2.4 min.", "BoltzTraP2, band interpolation and Boltzmann transport (9 atoms, 5 bands, 464 irreducible k-points): 8 s on 4 vCPUs (AMD EPYC).", "Together these used 38 vCPU-minutes."]}}